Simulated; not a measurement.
{"formula": "Ni9AlB8", "space_group": "Cmcm", "property": "orbital make-up of the electronic states", "method": {"name": "r²SCAN, with Löwdin's projections of the states", "program": "our DFT code", "known_error": "In our tests on 61 crystals, our DFT code and VASP agreed within 0.05 eV on a centre and 1 point on a share nine times in ten, but another choice of orbitals often changes a share by 10 to 60% of itself, and typically moves a centre by 0.1 eV, or by 0.3 for an early metal's d and 0.7 for a metal's p."}, "notes": ["Our DFT code projects the states on free atoms' orbitals, made orthogonal by Löwdin's method, and our own script averages over energy, so counts and shares are approximate.", "A shell's centre is the mean energy of the middle 80% of its filled states, over all its element's atoms, and its marks are the means around their 10% and 90% points. Its count includes its share of the bonds, so a formally empty shell has one too.", "Energies are from the Fermi level, and states are counted down to −12 eV, or −17 for Al 3p and B 2p. A shell may have gaps between its marks, so its centre is a mean and needn't be a level. Weight in a distant band can pull a mark far out, and the centre too.", "Densities of states are of both spins, and are converged to about 5%, except beside narrow peaks and in dips. Those at the Fermi level are averaged over about 0.1 eV, so beside a steep edge they take in its tail.", "The rest of the states lies in shells that aren't named, such as most elements' outer s, or in no orbital, as between the atoms. Most metals' empty p shells aren't projected on, so their neighbours' counts and shares take in part of that weight."], "structure": {"cell": {"a": 7.082, "b": 8.021, "c": 10.686}, "sites": [["Ni", "4a", 0, 0, 0], ["Ni", "8f", 0, 0.2902, 0.0802], ["Ni", "8g", 0.2222, 0.8284, 0.25], ["Ni", "16h", 0.1916, 0.4302, 0.6148], ["Al", "4c", 0, 0.0887, 0.25], ["B", "4c", 0, 0.4309, 0.25], ["B", "4c", 0, 0.647, 0.25], ["B", "8f", 0, 0.2192, 0.6199], ["B", "16h", 0.2123, 0.1701, 0.5514]], "relaxed_in": "r²SCAN", "starting_structure": "a calculated one from the Materials Project"}, "values": {"filled_shells": {"Ni 3d": {"electrons_per_atom": 8.8, "centre_eV": -2.56, "lower_mark_eV": -5.0, "upper_mark_eV": -0.9}, "Al 3p": {"electrons_per_atom": 2.2, "centre_eV": -4.4, "lower_mark_eV": -9.0, "upper_mark_eV": -1.8}, "B 2p": {"electrons_per_atom": 2.7, "centre_eV": -6.07, "lower_mark_eV": -10.7, "upper_mark_eV": -2.0}}, "states_at_the_fermi_level_per_eV_per_atom": 0.46, "mean_states_per_eV_per_atom_in_ranges_from_the_fermi_level": {"−1.5 to 0 eV": 0.78, "−0.3 to 0 eV": 0.48, "0 to 0.3 eV": 0.29, "0 to 1.5 eV": 0.23}, "shares_at_the_fermi_level_percent": {"Ni 3d": 70, "B 2p": 22, "Al 3p": 2, "the rest": 6}, "states_at_the_fermi_level_per_eV_per_atom_of_its_element": {"Ni 3d": 0.65, "Al 3p": 0.15, "B 2p": 0.23}}, "ground_state": {"method": "r²SCAN", "program": "our DFT code", "energy_above_hull_meV_per_atom": 21, "magnetic_order": "none"}, "notes_on_the_results": {"notes": ["Within 1.5 eV of the Fermi level the density of states, per eV and atom and averaged over about 0.1 eV, is highest (1.54) at the lower end of that range. Within 1.5 eV of the Fermi level it is lowest (0.17) at +1.05 eV."]}, "run_times": {"this_property": ["Our DFT code, r²SCAN single point with density of states (36 atoms, 196 k-points, 1,014-point k-mesh for the density of states): 2.1 min on 16 vCPUs (AMD EPYC)."]}}